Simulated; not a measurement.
{"formula": "NiPdF6", "space_group": "R-3", "property": "vacancy", "of": {"defect": "F vacancy", "charge": 0}, "method": {"name": "r²SCAN+U (U = 2.4 eV on Ni) supercell, relaxed in a fixed cell", "program": "dft", "known_error": ""}, "notes": ["It is in a ferromagnetic supercell of 104 atoms that repeats every 11.1 Å.", "With a U, the energy of elemental F has a shift that is fitted to measured formation enthalpies.", "In the compound the chemical potential of F is at most its element's, and wherever it is lower, the vacancy costs less by as much.", "Only the neutral defect was calculated, though in a crystal with a gap a charged one may cost less.", "The remaining notes are on the crystal's structure and ground state.", "In our tests on five chlorides and bromides, the gap in r²SCAN with a U was up to 1.5 eV too narrow. We have tested no fluoride, whose gap may be several eV too narrow.", "r²SCAN+U can choose the wrong magnetic order, or give one to a crystal that really has none."], "structure": {"cell": {"a": 4.897, "c": 13.543}, "sites": [["Ni", "3a", 0, 0, 0], ["Pd", "3b", 0, 0, 0.5], ["F", "18f", -0.0077, 0.3449, 0.751]], "relaxed_in": "r²SCAN+U (U = 2.4 eV on Ni)", "starting_structure": "a calculated one from the Materials Cloud three-dimensional crystals database, as copied in the data set Massive Atomic Diversity"}, "values": {"formation_energy_with_its_atom_put_in_its_element_eV": 2.88, "element_as": "F₂'s fitted energy", "change_of_net_moment_muB": -1.0}, "ground_state": {"method": "r²SCAN+U", "program": "dft", "energy_above_hull_meV_per_atom": 0, "magnetic_order": "ferromagnetic"}, "notes_on_the_results": {"notes": ["Relaxing moves the nearest atoms: 1 Pd by 0.02 Å outwards; 1 Ni by 0.18 Å outwards.", "The crystal's gap in r²SCAN+U is 2.14 eV, and the vacancy leaves 5.0 electrons in it, about 0.5 eV above the valence band. Further filled levels lie up to about 0.2 eV above the valence band.", "Taken as a simple anion's, the vacancy frees one electron. A U can hold it on single atoms, so relaxations were started with it on chosen atoms, and with none chosen. In the lowest, no single atom with a U takes up much of it. Every start ended in that state. Other placements may be lower.", "A learned potential (PET-OMat) gave DFT its first guess, and found no other low minimum by pushing the atoms around this vacancy."]}, "run_times": {"this_property": ["The learned potential PET-OMat, relaxations of a supercell with a vacancy (103 atoms, 1 defect position): 86 s on 16 vCPUs (AMD EPYC).", "r²SCAN+U relaxation in a fixed cell, 4 runs (2×2×2 k-mesh, spin-polarised): from 2.1 min (103 atoms, 5 steps) to 3.8 min (103 atoms, 4 steps) on 16 vCPUs, summing to 11 min.", "r²SCAN+U single point (8 atoms, 104 k-points, spin-polarised): 19 s on 4 vCPUs (AMD EPYC).", "r²SCAN+U single point, 2 runs (spin-polarised): 17 s (8 atoms, 351 k-points) and 5.0 min (103 atoms, 3×3×3 k-mesh) on 16 vCPUs (AMD EPYC).", "Together these used 4.8 vCPU-hours.", "Its runs, timed or not, include those on the perfect crystal, but not any shared ones behind its element's energy."]}}